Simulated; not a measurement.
{"formula": "Sr4TiRuO8", "space_group": "Cmmm", "property": "refractive index and optical absorption", "method": {"name": "r²SCAN by independent particles, moved to HSE06's gap, without excitons, local fields, phonons or spin–orbit coupling", "program": "dft", "known_error": "We have no test on magnets, and in our tests on 54 other crystals with direct gaps over 1.2 eV, it missed the refractive index measured below the gap by 3% on average."}, "notes": ["The onsets share the error of HSE06's gap. In our one test on a magnet of a 4d or 5d metal HSE06's gap was about 2 eV wider than the measured one, and in 44 magnetic insulators of 3d metals it missed by 0.7 eV on average.", "The remaining notes are on the crystal's structure and ground state.", "r²SCAN can choose the wrong magnetic order, or give one to a crystal that really has none."], "caution": "Some of these results are doubtful; see the notes after them.", "structure": {"cell": {"a": 5.558, "b": 12.453, "c": 5.553}, "sites": [["Sr", "4i", 0, 0.3568, 0], ["Sr", "4j", 0, 0.1423, 0.5], ["Ti", "2a", 0, 0, 0], ["Ru", "2c", 0.5, 0, 0.5], ["O", "4i", 0, 0.1596, 0], ["O", "4j", 0, 0.3414, 0.5], ["O", "8o", 0.2461, 0, 0.2472]], "relaxed_in": "r²SCAN", "starting_structure": "a calculated one, made by putting other elements into a structure from the Materials Project or the Crystallography Open Database and relaxing it with the learned potential PET-OMat"}, "values": {"refractive_index_at_long_wavelengths": 2.13, "electronic_permittivity": 4.54, "refractive_index_at_589_nm": 2.22, "refractive_index_at_589_nm_by_polarisation": {"along a": 2.21, "along b": 2.24, "along c": 2.21}, "birefringence_at_long_wavelengths": 0.024, "birefringence_at_589_nm": 0.025, "abbe_number": null, "onset_of_direct_absorption_at_1_per_μm_eV": 3.05, "onset_above_band_gap_eV": 1.43, "onset_of_direct_absorption_at_10_per_μm_eV": 3.67, "direct_absorption_at_589_nm_per_μm": 0.012, "efficiency_of_an_ideal_solar_cell_0.5_μm_thick_by_direct_absorption_percent": 3.0}, "ground_state": {"method": "r²SCAN", "program": "dft", "energy_above_hull_meV_per_atom": 0, "magnetic_order": "antiferromagnetic"}, "notes_on_the_results": {"notes": ["Every transition is moved up by 1.47 eV, which makes the least direct gap 1.64 eV, as in HSE06. The band gap in HSE06 is 1.62 eV, and without phonons nothing is absorbed between the two.", "The transition across r²SCAN's least direct gap is forbidden or nearly so: its Kane energy 2|p|²/m is under 0.01 eV. No transition at that point up to 3.0 eV higher has a mean Kane energy of 1 eV.", "Direct absorption that is under 1 per μm, but can still matter in a thick piece, begins at the least direct gap of 1.64 eV.", "Some polarisation reaches 1 per μm at 3.03 eV, and at 3.12 eV all of them do, a spread of 0.09 eV. By axis, it is first reached at 3.12 eV along a, 3.03 eV along b and 3.11 eV along c.", "Up to 9 eV, the mean ε₂, smoothed, has peaks of 0.47 at 3.2 eV, 4.2 at 4.3 eV and 5.1 at 6.5 eV.", "Light of 589 nm lies above the direct gap, so the index there is the real part of a complex one, which we haven't tested and which can change fast with the wavelength. The mean index rises by 0.0745 from 656 to 486 nm, for an Abbe number of 16.4, which doesn't count, since the crystal absorbs at or near those wavelengths.", "Sunlight (AM1.5G) offers 24.8 mA/cm² above the band gap of 1.62 eV, of which a film 500 nm thick on a mirror, with no reflection at its front, absorbs 2.6. With only the radiative loss of a perfect absorber with that gap, a film's efficiency would be 3.0%. That is as uncertain as the absorption near the edge.", "The shift exceeds the gap that it corrects, so the strength of the absorption near the edge is uncertain. Where that absorption is strong, the index is uncertain too, even at long wavelengths. In a magnet one shift for all transitions is crude, and those within an ion's own shell, which colour many such crystals, are missing.", "HSE06 can hold up moments and open a false gap in a compound of a 4d or 5d metal that is really a metal, as many ruthenates and molybdates are.", "The remaining notes are on the crystal's structure and ground state.", "Without a U, the gap in r²SCAN of a compound with moments on an open d shell can be several times too narrow.", "The ground state leaves out spin–orbit coupling, which is strong on Ru, and can change or remove the moments, and with them the order and any gap."]}, "run_times": {"this_property": ["HSE06 single point with band energies (28 atoms, 18 k-points, bands at 8 k-points, spin-polarised): 55 s on 16 vCPUs (AMD EPYC).", "r²SCAN single point with independent-particle optics, 2 runs (28 atoms, 252 k-points, spin-polarised): 1.8 min (1 k-point for the optics, 93 empty bands) and 31 min (143 empty bands) on 16 vCPUs.", "Together these used 9.0 vCPU-hours."]}}